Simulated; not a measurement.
{"formula": "Ca2Pd2Al3", "space_group": "C2/m", "property": "optical response and colour of a metal", "method": {"name": "r²SCAN", "program": "dft", "known_error": "In our tests on 21 metals, its reflectance near 633 nm missed the measured one by 4 percentage points in the median, but by 19 to 28 in copper, TiN and AuAl₂, and in an earlier test by 38 in VN."}, "notes": ["The spectrum is that of independent particles, without local fields or spin–orbit coupling. The free electrons' damping isn't calculated, but taken as 0.1 eV. The transitions between bands are smeared by 0.1 eV, and their lifetimes, which would smooth peaks and dips, are left out.", "A reflectance is a flat surface's at normal incidence, and the colour is that of its mirror reflection in daylight. They and ε are means over polarisations. The film is free-standing and has that mean ε, and the sunlight is AM1.5G. The sphere is far smaller than the wavelength, and a value for a range is a mean over photon energy.", "The lowest plasmon is taken as the first energy at which ε₁ rises through zero with an ε₂ under 2, or under 5 if that zero is sharp. The strongest peak of energy loss can lie far higher. Over 8 eV ε₁ often grazes zero, so the plasmon can be many eV wide, and another zero could have counted. Its energy hasn't been tested against measurement."], "structure": {"cell": {"a": 10.626, "b": 4.187, "c": 7.276, "beta": 117.9}, "sites": [["Ca", "4i", 0.3604, 0, 0.2305], ["Pd", "4i", 0.3732, 0, 0.7938], ["Al", "2a", 0, 0, 0], ["Al", "4i", 0.1512, 0, 0.4377]], "relaxed_in": "r²SCAN", "starting_structure": "a calculated one from the Alexandria database"}, "values": {"unscreened_plasma_energy_of_free_electrons_eV": 4.39, "least_unscreened_plasma_energy_over_polarisations_eV": 3.41, "polarisation_of_plasmon_and_onset": "in the direction in which the crystal conducts best", "lowest_plasmon_eV": 12.91, "interband_onset_eV": null, "reflectance_percent": {"450 nm": 48, "550 nm": 52, "633 nm": 59, "650 nm": 60}, "permittivity_at_633_nm": {"ε1": -6.5, "ε2": 12}, "interband_ε2": {"0.5 eV": 57, "0.75 eV": 42, "1 eV": 32, "1.25 eV": 21, "1.5 eV": 16, "2 eV": 12, "3 eV": 7.5, "5 eV": 5.2}, "plasmonic_quality_−ε1/ε2_at_633_nm": 0.52, "colour_CIELAB": {"L*": 78, "a*": 3, "b*": 6, "C*": 6}, "sunlight_absorbed_by_an_opaque_piece_percent": 39, "daylight_through_a_10_nm_film_percent": 37, "width_of_hyperbolic_range_eV": 0.0, "absorption_of_a_small_sphere_in_water_um2_per_um3": {"400 to 700 nm": 26, "700 to 1350 nm": 6.3}, "mean_interband_ε2_from_800_to_2500_nm": 32}, "ground_state": {"method": "r²SCAN", "program": "dft", "energy_above_hull_meV_per_atom": 1, "magnetic_order": "none"}, "notes_on_the_results": {"notes": ["The free electrons' plasma energy is 4.39 eV (5.3 along b, 4.2 at 39° from c and 3.4 at 12° from a). The plasmon is given for light polarised in the direction in which the crystal conducts best. With the transitions between bands, the lowest plasmon lies at 12.91 eV, where that polarisation's ε₁ rises through zero and ε₂, with the free electrons' part, is 0.73.", "For light polarised in the direction in which the crystal conducts best, the ε₂ of the transitions between bands is already over 1 at 0.3 eV, the lowest energy that is looked at, so no onset is given. A clear window, in which it stays under 1 just above the plasmon, is looked for only where the plasmon lies under 5 eV.", "At 633 nm, depending on the polarisation, the reflectance runs from 57 to 63%, a contrast of 7 points by the unrounded values.", "The absorption of a small sphere of it in water has no strong, clear peak between 0.5 and 5 eV, but rises to 80 μm² per μm³ by 5 eV. The sphere's plasmon needs ε₁ near −3.5 and a small ε₂.", "From 4.57 eV to 6.40 eV, ε₁ is negative for one polarisation and positive for another, and that is the widest of several such stretches. But to count as hyperbolic it has to be larger in size than ε₂ in both, and no such range is 0.05 eV wide. Within that stretch it comes nearest at 6.12 eV, where ε is −1.4 + 4.0i along b and 1.0 + 4.6i at 4° from a."]}, "run_times": {"this_property": ["r²SCAN single point with independent-particle optics (7 atoms, 450 k-points, 96 bands, k·p interpolation between the k-points): 1.7 min on 4 vCPUs (AMD EPYC)."]}}